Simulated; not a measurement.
{"formula": "NpPd5Al2", "space_group": "I4/mmm", "property": "plasma frequency and Fermi velocity", "method": {"name": "r²SCAN", "program": "The DFT code and BoltzTraP2 26.3.1", "known_error": "In our tests on 28 metals, its plasma frequencies missed the measured ones by 13% in the median and were mostly too high, most of all in the magnets Fe and FeSn, at 1.7 and 2.6 times the measured."}, "notes": ["BoltzTraP2 interpolated the bands from 1886 irreducible k-points. The sums over the Fermi surface are at 300 K, without spin–orbit coupling, averaged over magnetic domains. The plasma frequency is Drude's, unscreened. All electrons are taken to have one mean free path λ, which isn't calculated. Correlations that make electrons heavier are left out.", "In reality an actinide's 5f bands are much changed by spin–orbit coupling and by correlation, which are left out, so these figures are only a rough guide wherever those bands reach the Fermi level.", "These are the figures of the magnetic order that is given, and can change much with that order.", "The remaining notes are on the crystal's structure and ground state.", "A partly filled 5f shell has several states in r²SCAN, and a calculation can end in one that is up to 0.1 eV per atom above the lowest, with another gap and another ranking of the magnetic orders. In our tests, r²SCAN's volumes for metals with moments on uranium, plutonium or americium ran from 6% too small to 15% too large.", "The ground state's moments on neptunium are the spins alone, without the orbital moments that spin–orbit coupling brings. The real moments on neptunium, and their order, may be quite different, and in many such metals they vanish.", "DFT can miss strong correlation in the 5f bands of neptunium, so the real states at the Fermi level may be quite different.", "r²SCAN can give a metal moments that are too large, or that the real one lacks, and can choose the wrong order."], "structure": {"cell": {"a": 4.151, "c": 14.994}, "sites": [["Np", "2a", 0, 0, 0], ["Pd", "2b", 0, 0, 0.5], ["Pd", "8g", 0, 0.5, 0.1467], ["Al", "4e", 0, 0, 0.2534]], "relaxed_in": "r²SCAN", "starting_structure": "a calculated one from the Materials Project"}, "values": {"plasma_frequency_eV": 3.45, "rms_fermi_velocity_1e5_m_per_s": 5.05, "resistivity_times_mean_free_path_1e-16_ohm_m2": 23.0, "lowest_plasma_frequency_eV": 2.62, "highest_plasma_frequency_eV": 3.79, "resistivity_times_mean_free_path_along_best_axis_1e-16_ohm_m2": 18.8, "resistivity_times_mean_free_path_along_worst_axis_1e-16_ohm_m2": 41.0}, "ground_state": {"method": "r²SCAN", "program": "dft", "energy_above_hull_meV_per_atom": 0, "magnetic_order": "antiferromagnetic"}, "notes_on_the_results": {"notes": ["The plasma frequency is 3.79 eV in the ab plane and 2.62 along c, with a root mean square of 3.45. On their own k-mesh, these sums have 0.29 states per eV and atom at the Fermi level.", "The resistivity times λ is 18.8 × 10⁻¹⁶ Ω m² in the ab plane and 41.0 along c, with a harmonic mean of 23.0.", "The remaining notes are on the crystal's structure and ground state.", "Spin–orbit coupling takes the ground state's density of states at the Fermi level from 0.30 to 0.39 per eV per atom."]}, "run_times": {"this_property": ["r²SCAN single point with band energies, 13 runs (16 atoms, 400 k-points, spin-polarised): from 6.0 min (bands at 307 k-points) to 12 min (bands at 257 k-points) on 16 vCPUs (AMD EPYC), summing to 97 min.", "BoltzTraP2, band interpolation and Boltzmann transport, 4 runs (16 atoms, 18 bands): from 10 s (82 irreducible k-points) to 38 s (1,886 irreducible k-points) on 4 vCPUs (Intel Xeon), summing to 74 s.", "Together these used 26 vCPU-hours."]}}